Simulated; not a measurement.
{"formula": "Ag2InGaTe4", "space_group": "I-42m", "property": "Raman spectrum", "method": {"name": "harmonic modes at Γ, from force constants by displacements in r²SCAN+rVV10, and Born charges and Raman tensors by perturbation theory in r²SCAN, with Placzek's formula for a powder's areas at 532 nm and 300 K, off resonance", "program": "The DFT code, with our own scripts for the modes, their symmetries and their areas", "known_error": "In our tests on 40 insulators, half of 110 measured Raman lines were met within 1.4%, and nine in ten within 7%."}, "notes": ["Strongest means of largest area. Widths aren't calculated, and a narrow line may stand taller.", "Only a few kinds of bond are examined in naming a mode's motion, so it may also stretch others.", "The values leave out spin–orbit coupling.", "The remaining notes are on the crystal's structure and ground state.", "r²SCAN+rVV10 puts Cu's and Ag's filled d levels too high, so such a compound's gap is typically 0.6 to 1.1 eV too narrow, and can close.", "With spin–orbit coupling a gap in r²SCAN+rVV10 is usually too narrow, so it needn't be nearer the real one than the gap without."], "caution": "Some of these results are doubtful; see the notes after them.", "values": {"lines_allowed_by_symmetry": 14, "strongest_line_cm-1": null, "strongest_line_percent_of_area": null, "strongest_line_efficiency_1e-9_per_cm_per_sr": null, "total_efficiency_1e-9_per_cm_per_sr": null, "lines": [{"frequency_cm-1": 30, "symmetry": "E", "area_percent_of_strongest": null, "kinetic_energy_and_motion": "Te 42%, Ag 32%, In 19%"}, {"frequency_cm-1": 34, "symmetry": "B1", "area_percent_of_strongest": null, "kinetic_energy_and_motion": "Ag 67%, Te 33%"}, {"frequency_cm-1": 56, "symmetry": "E", "area_percent_of_strongest": null, "kinetic_energy_and_motion": "Ag 51%, Te 37%"}, {"frequency_cm-1": 56, "symmetry": "B2", "area_percent_of_strongest": null, "kinetic_energy_and_motion": "Te 45%, In 35%, Ga 18%"}, {"frequency_cm-1": 113, "symmetry": "B2", "area_percent_of_strongest": null, "kinetic_energy_and_motion": "Ag 75%, Te 18%; stretches Ag–Te"}, {"frequency_cm-1": 119, "symmetry": "E", "area_percent_of_strongest": null, "kinetic_energy_and_motion": "Ag 48%, Te 27%, In 15%; stretches Ag–Te"}, {"frequency_cm-1": 128, "symmetry": "A1", "area_percent_of_strongest": null, "kinetic_energy_and_motion": "Te 100%"}, {"frequency_cm-1": 136, "symmetry": "E", "area_percent_of_strongest": null, "kinetic_energy_and_motion": "Te 56%, Ag 43%; stretches Ag–Te"}, {"frequency_cm-1": 138, "symmetry": "A1", "area_percent_of_strongest": null, "kinetic_energy_and_motion": "Te 100%"}, {"frequency_cm-1": 158, "symmetry": "B1", "area_percent_of_strongest": null, "kinetic_energy_and_motion": "Te 67%, Ag 33%; stretches Ag–Te"}, {"frequency_cm-1": 158, "symmetry": "E", "area_percent_of_strongest": null, "kinetic_energy_and_motion": "Te 50%, In 48%"}, {"frequency_cm-1": 167, "symmetry": "B2", "area_percent_of_strongest": null, "kinetic_energy_and_motion": "Te 55%, In 44%"}, {"frequency_cm-1": 187, "symmetry": "E", "area_percent_of_strongest": null, "kinetic_energy_and_motion": "Ga 67%, Te 32%; stretches Ga–Te"}, {"frequency_cm-1": 212, "symmetry": "B2", "area_percent_of_strongest": null, "kinetic_energy_and_motion": "Ga 69%, Te 25%; stretches Ga–Te"}], "optical_modes_by_where_symmetry_allows_them": {"Raman": "2A1 + 2B1", "Raman and infrared": "4B2 + 6E", "neither Raman nor infrared": "A2"}, "mean_electronic_permittivity": null}, "structure": {"cell": {"a": 6.249, "c": 12.999}, "sites": [["Ag", "4d", 0, 0.5, 0.25], ["In", "2a", 0, 0, 0], ["Ga", "2b", 0, 0, 0.5], ["Te", "8i", 0.2372, 0.2372, 0.3763]], "relaxed_in": "r²SCAN+rVV10", "starting_structure": "a calculated one from the Alexandria database"}, "ground_state": {"method": "r²SCAN+rVV10", "program": "dft", "energy_above_hull_meV_per_atom": 18, "magnetic_order": "none"}, "notes_on_the_results": {"notes": ["In r²SCAN+rVV10 the crystal has almost no gap, so any laser would be in resonance.", "In r²SCAN+rVV10 the least direct gap is only 0.20 eV, under our limit of 0.3 eV, below which the response to a field may not be converged.", "In r²SCAN+rVV10 the least direct gap is only 0.20 eV, under our limit of 0.7 eV, below which a response of third order depends strongly on the gap, and may not be converged. So the lines' areas, the permittivity and any longitudinal frequency are unsettled, and nothing that rests on them counts as a value.", "Its lines under 50 cm⁻¹ aren't counted among the strongest, in the shares or in the efficiencies. They lie close to the laser's own line, and their areas go nearly as the inverse square of an unsure frequency. As calculated, and in percent of the strongest line above 50 cm⁻¹, those areas are 18 at 30 and 4 at 34 cm⁻¹.", "By the unsettled areas, the line of largest area above 50 cm⁻¹, at 138 cm⁻¹ and of symmetry A1, has an efficiency of 34708 × 10⁻⁹ per cm and steradian, and 54% of the area of all the transverse lines above 50 cm⁻¹. Together, they have 63921 × 10⁻⁹ per cm and steradian.", "In the vibration at 138 cm⁻¹, with the largest move of an atom taken as 0.1 Å, the first-order changes of length include +0.08 Å for Ga–Te (2.64 Å long), −0.06 Å for Ag–Te (2.75 Å long) and +0.03 Å for In–Te (2.82 Å long).", "With a least direct gap of only 0.20 eV in r²SCAN+rVV10, the Raman strengths are rough, and in our test a gap of 1.2 eV gave ZnO the wrong strongest line. They grow fast as a gap narrows, so any error in the gap shows in them, and a laser of 2.33 eV that is near the real gap, or above it, gives other strengths, by resonance.", "Polar modes are given at their transverse frequencies, with only the Raman area that is scattered within about 15 cm⁻¹ of those. Their longitudinal and oblique waves scatter at other frequencies, up to 220 cm⁻¹, and are left out of the lines, the total and the shares.", "A separate calculation of its harmonic spectrum, by frozen waves, found no imaginary mode at its own wavevectors.", "The remaining notes are on the crystal's structure and ground state.", "Another structure of this formula, one from the Materials Project in space group I-4, lies 17 meV per atom below the crystal."]}, "run_times": {"this_property": ["r²SCAN+rVV10 finite-difference Γ-point phonons with their ground state (8 atoms, 147 k-points): 70 s on 16 vCPUs (AMD EPYC).", "r²SCAN+rVV10 finite-difference Γ-point phonons with their ground state (8 atoms, 600 k-points): 4.9 min on 16 vCPUs (Intel Xeon).", "r²SCAN DFPT permittivity and Born charges with their ground state (8 atoms, 147 k-points, 8×8×8 k-mesh for the density and further k-points of its own for the field's response): 3.1 min on 16 vCPUs (AMD EPYC).", "r²SCAN DFPT Raman tensors and χ⁽²⁾ with their ground state (8 atoms, 4×4×4 k-mesh, 7×7×7 k-mesh for the density and further k-points of its own for the field's response): 31 min on 16 vCPUs (Intel Xeon).", "Together these used 11 vCPU-hours."]}}